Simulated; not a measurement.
{"property": "how strain changes a point defect's energies", "host": "fluorite-type NiSi2", "formula": "NiSi2", "defect": "Si on a site of Ni", "symbol": "Si_Ni", "method": "Plane-wave PAW DFT, in a supercell of 96 sites with 6×6×6 k-points, Methfessel–Paxton smearing of 0.2 eV and the defect's own symmetry, at 0 K and without vibrations, dispersion or spin–orbit coupling. It started on that site and was rattled and relaxed, and no other site was searched. PBEsol relaxed the atoms to 0.005 eV/Å without strain, and to 0.01 at each strain of the series. r²SCAN and RPBE each moved the atoms again, without strain. Each method has its own lattice and elastic constants, and its cutoff's middle is 390 eV in PBEsol, 570 eV in r²SCAN and 390 eV in RPBE. Each relaxed cell was searched for lower electronic states of that symmetry. A strained one starts from the unstrained structure and magnetic order, so another form may come lower under strain. Dipoles come from the stress less the perfect supercell's, averaged over the defect's own symmetry.", "known_error": "On about 4×4×4 k-points the main method (PBEsol, or RPBE in Fe, Co and Ni) missed 63 measured volumes of solutes and vacancies in elemental metals by just over 25% of their mean size on average, with every clear sign right, which narrowly fails a mark that was set beforehand. It was worst in iron and for both vacancies that were checked, whose contractions came out about twice the measured ones. No compound was checked. The series' departures from straight lines depend on the k-mesh, and are unsure.", "definitions": "Strain and stress are positive in tension. The conventional cell's a lies along x and its b in the plane of x and y, and tensors are listed as xx, yy, zz, yz, xz and xy. The elastic dipole is minus the formation energy's slope in the strain, with the atoms' chemical potentials fixed. The relaxation volume is that energy's slope in the pressure, where 1 Å³ is 6.24 meV/GPa. It's the crystal's change of volume at a fixed number of sites. An atom's listed neighbours are only its nearest, and may leave out bonds that are over about a tenth longer. Under biaxial strain the crystal is a film on the named plane with a free face, and under uniaxial stress a bar along the named direction with free sides, both by linear elasticity.", "notes": [], "host_crystal": {"space_group": "Fm-3m", "a_b_c_Å": {"PBEsol": [5.39, 5.39, 5.39], "r²SCAN": [5.386, 5.386, 5.386], "RPBE": [5.479, 5.479, 5.479]}, "volume_per_atom_Å3": {"PBEsol": 13.05, "r²SCAN": 13.02, "RPBE": 13.7}, "bulk_modulus_GPa": {"PBEsol": 160, "r²SCAN": 162, "RPBE": 138}, "elastic_constants_in_PBEsol_GPa": {"C11": 198, "C12": 141, "C44": 81}}, "structure_in_PBEsol": {"point_group_within_0.04_Å": "m-3m", "in_words": "One Si has 8 Si at 2.44 Å, and lies on a site of Ni, which in the perfect crystal has 8 neighbours at a mean 2.33 Å.", "nearest_atoms_Å": ["Si 0.00 0.00 0.00", "Si 1.41 1.41 1.41", "Si -1.41 1.41 -1.41", "Si -1.41 -1.41 1.41", "Si -1.41 -1.41 -1.41", "Si 1.41 1.41 -1.41", "Si 1.41 -1.41 1.41", "Si 1.41 -1.41 -1.41", "Si -1.41 1.41 1.41"]}, "Bader_charges_and_volumes_in_PBEsol": "Si +0.08 e and 13.1 Å³; the perfect host's Ni -0.98 e and 13.4 Å³; the perfect host's Si +0.49 e and 12.9 Å³", "elastic_dipole_eV": {"PBEsol": [9.0, 9.0, 9.0, 0.0, 0.0, 0.0], "r²SCAN": [9.7, 9.7, 9.7, 0.0, 0.0, 0.0], "RPBE": [8.0, 8.0, 8.0, 0.0, 0.0, 0.0]}, "relaxation_volume_Å3": {"PBEsol": 9.0, "r²SCAN": 9.7, "RPBE": 9.3}, "slopes_of_the_formation_energy": {"meV_per_%_of_biaxial_strain": {"(0 0 1)": {"PBEsol": -52, "r²SCAN": -60, "RPBE": -46}}, "meV_per_%_of_strain_under_uniaxial_stress": {"[1 0 0]": {"PBEsol": -15, "r²SCAN": -18, "RPBE": -14}}}, "agreement_of_the_methods": "Each of the defect's volumes and slopes has 3 methods. Of the 3 that aren't close to zero, they agree on every sign, and their range is a median 22% of the largest size.", "series_in_PBEsol": {"hydrostatic_pressure": {"volume_change_%": [-1.5, 0.0, 1.5], "pressure_GPa": [2.49, 0.0, -2.32], "defect": {"change_in_formation_energy_meV": [137, 0, -134], "mean_distance_from_Si_to_its_8_nearest_Si_Å": [2.428, 2.444, 2.459]}}, "biaxial_strain_on_(0 0 1)": {"strain_%": [-2.0, -1.0, 0.0, 1.0, 2.0], "stress_GPa": [-3.0, -1.44, 0.0, 1.37, 2.76], "volume_change_per_unit_strain": 0.57, "defect": {"change_in_formation_energy_meV": [273, 102, 0, -8, 46], "mean_distance_from_Si_to_its_8_nearest_Si_Å": [2.43, 2.437, 2.444, 2.449, 2.453]}}, "uniaxial_stress_along_[1 0 0]": {"strain_%": [-1.0, 0.0, 1.0], "stress_GPa": [-0.8, 0.0, 0.81], "volume_change_per_unit_strain": 0.17, "defect": {"change_in_formation_energy_meV": [32, 0, 2], "mean_distance_from_Si_to_its_8_nearest_Si_Å": [2.441, 2.444, 2.445]}}}, "run_times": ["PBEsol relaxation, in the DFT code (96 atoms): 19 s on 16 vCPUs (AMD EPYC).", "PBEsol relaxation and search for lower states of the perfect supercell, in the DFT code (96 atoms): 55 s on 16 vCPUs (AMD EPYC).", "PBEsol relaxation and search for lower states, in the DFT code (96 atoms): 72 s on 16 vCPUs (AMD EPYC).", "PBEsol relaxations and searches for lower states under strain of the perfect supercell, in the DFT code, 3 runs (96 atoms): 97 to 246 s each on 16 vCPUs (AMD EPYC).", "PBEsol relaxations and searches for lower states under strain, in the DFT code, 3 runs (96 atoms): 180 to 481 s each on 16 vCPUs (AMD EPYC).", "r²SCAN relaxation and search for lower states of the perfect supercell, in the DFT code (96 atoms): 91 s on 16 vCPUs (AMD EPYC).", "r²SCAN relaxation and search for lower states, in the DFT code (96 atoms): 145 s on 16 vCPUs (AMD EPYC).", "RPBE relaxation and search for lower states of the perfect supercell, in the DFT code (96 atoms): 55 s on 16 vCPUs (AMD EPYC).", "RPBE relaxation and search for lower states, in the DFT code (96 atoms): 69 s on 16 vCPUs (AMD EPYC)."]}